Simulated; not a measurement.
{"formula": "La7Cu3", "space_group": "P6_3mc", "property": "magnetic ground state among collinear orders", "method": {"name": "r²SCAN", "program": "dft", "known_error": "On metals with no moment on V to Ni or in an f shell in our tests, it told rightly whether a magnet has a net moment or is an antiferromagnet in 4 of 7, gave moments to 7 of 18 that have no magnetic order, and made weak magnets' moments several times too large. Its competing phases and elements may have used any of our builds. Put on one zero, their energies agreed within 0.13 meV per atom in nine of ten, but about one magnetic run in fifty ended in another state."}, "notes": ["The moments are spins alone, and a site's is that within a sphere whose radius is about 0.4 of its atom's shortest bond.", "A label such as La1 counts that element's sites, in the structure's order.", "r²SCAN can give a metal moments that are too large, or that the real one lacks, and can choose the wrong order."], "caution": "Some of these results are doubtful; see the notes after them.", "structure": {"cell": {"a": 10.355, "c": 6.52}, "sites": [["La", "2b", "1/3", "2/3", 0], ["La", "6c", 0.1265, 0.8735, 0.1645], ["La", "6c", 0.4597, 0.5403, 0.4734], ["Cu", "6c", 0.19, 0.81, 0.7398]], "relaxed_in": "r²SCAN", "starting_structure": "a calculated one from the Alexandria database"}, "values": {"magnetic_order": "antiferromagnetic", "kind_of_order_is_decided_in_this_method": true, "net_moment_μB_per_formula_unit": 0.0, "site_moments_μB": {"La1": [0.27, -0.27], "La2": [0.08, -0.08], "La3": [0.05, -0.05]}, "list_of_orders": [{"order": "the ground state's order (spins opposed in none of the La1–La1 pairs at 6.53 Å and all at 6.81 Å)", "energy_meV_per_magnetic_atom": -23}, {"order": "spins opposed in all of the La1–La1 pairs at 6.53 Å and half at 6.81 Å (0.2 μB on only half of the La)", "energy_meV_per_magnetic_atom": -6.7}, {"order": "parallel spins (0.1 μB on La)", "energy_meV_per_magnetic_atom": 0}, {"order": "no moments", "energy_meV_per_magnetic_atom": 7.3}]}, "ground_state": {"method": "r²SCAN", "program": "dft", "energy_above_hull_meV_per_atom": 14}, "notes_on_the_results": {"notes": ["By their coarse meshes of k-points, the list's energies can be several meV off.", "Spins are parallel out to 6.52 Å, and opposed in all of the La1–La1 pairs at 6.81 Å. The spins form alternating (001) layers, 3.3 Å apart.", "This is the lowest state found from ten collinear starts. The list's distances and energies, per magnetic atom, are from rougher runs with fewer k-points, on the structure relaxed from parallel spins. With the two compared states relaxed and with the full k-points, this state lies 45 meV per magnetic atom below parallel spins. The atoms that count as magnetic here are 1/7 of the La."]}}